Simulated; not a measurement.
{"formula": "Ca3GeO", "space_group": "Pnma", "property": "elastic stiffness", "method": {"name": "r²SCAN, from the stresses under small strains with the atoms relaxed, at 0 K", "program": "dft", "known_error": "In our tests of r²SCAN on semiconductors and insulators without moments, the bulk modulus was typically 6% from the measured one (167 crystals), and the shear modulus 4%, mostly too high (57)."}, "caution": "Some of these results are doubtful; see the notes after them.", "values": {"bulk_modulus_GPa": null, "shear_modulus_GPa": null, "young_modulus_GPa": null, "poisson_ratio": null, "elastically_stable": null, "elastic_constants_GPa": null, "density_g_per_cm3": 3.32}, "structure": {"cell": {"a": 6.649, "b": 9.413, "c": 6.669}, "sites": [["Ca", "4c", 0.002, 0.25, 0.0384], ["Ca", "8d", 0.2353, 0.0195, 0.7352], ["Ge", "4c", 0.4934, 0.25, -0.0011], ["O", "4a", 0, 0, 0]], "relaxed_in": "r²SCAN", "starting_structure": "a measured one from the Crystallography Open Database"}, "ground_state": {"method": "r²SCAN", "program": "dft", "energy_above_hull_meV_per_atom": 0, "magnetic_order": "none"}, "notes_on_the_results": {"notes": ["A strain of about 1% moves atoms by up to 0.35 Å, too far for the stresses to be taken as linear in it, so there are no reliable elastic constants. The crystal is very soft along that motion, or unstable. Atoms of the site Ca2, counting that element's sites in the structure's order, move furthest, one of them roughly along [101], under the strain ε₃ = −1%, ε₆ = +1.5% (x along a and y in the plane of a and b).", "A linear fit to the stresses all the same gives, in GPa, C₁₁ = 134, C₁₂ = 26.8, C₁₃ = 29.8, C₂₂ = 125, C₂₃ = 31.9, C₃₃ = 124, C₄₄ = 51.5, C₅₅ = 43.9, C₆₆ = 37.5 (atoms relaxed under strains of about 1%, x along a and y in the plane of a and b). Hill's mean of those gives a bulk modulus of 62.2 GPa and a shear modulus of 45.9 GPa. These numbers may be far off, and don't count as results.", "The remaining notes are on the crystal's structure and ground state.", "In r²SCAN, a gap as narrow as this crystal's is often half the real one, or less."]}, "run_times": {"this_property": ["r²SCAN relaxation in a fixed cell for the elastic constants, 6 runs (20 atoms, 486 k-points): from 81 s (4 steps) to 11 min (12 steps) on 16 vCPUs (AMD EPYC), summing to 30 min."]}}